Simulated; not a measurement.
{"material": "amorphous Si₆₃Ge₂₇Na₁₀ oxide", "nominal_atomic_percent": {"Ge": 9.47, "Na": 3.51, "O": 64.91, "Si": 22.11}, "how_its_cells_were_made": "The learned potential PET-MAD-S 1.6 cooled 6 melts of about 100 atoms (starting temperature 3800 to 4300 K) at 83 to 94 K/ps, with its pressure corrected to DFT's, to 45% of their starting temperature, and then to 300 K in a few ps. VASP, in r²SCAN+rVV10 without spin, then relaxed each glass's atoms and volume at 0 K. Springs kept the hot anions from pairing. So fast a quench leaves more disorder than a real glass has, and the composition may really crystallise or unmix.", "cell": "Number 6 of 6. One cell's values scatter about the glass's.", "atoms_in_the_cell": {"Ge": 9, "Na": 4, "O": 64, "Si": 22}, "structure": {"method": "A learned potential's quench, last relaxed in r²SCAN+rVV10 by our DFT code.", "cubic_cell_side_angstrom": 11.428, "positions_angstrom": {"Ge": [[10.22, 3.16, 5.36], [9.39, 9.15, 10.13], [7.41, 3.31, 4.27], [3.15, 0.09, 1.85], [6.99, 10.63, 7.01], [3.1, 8.45, 1.73], [7.27, 2.63, 11.3], [7.75, 9.82, 2.78], [9.75, 8.53, 5.04]], "Na": [[6.42, 0.05, 10.45], [10.09, 5.61, 3.25], [2.9, 5.64, 3.22], [11.33, 0.29, 3.41]], "O": [[6.75, 1.31, 0.93], [3.24, 10.17, 9.22], [9.29, 11.13, 2.37], [3.49, 9.91, 2.53], [3.67, 3.5, 9.09], [10.53, 9.82, 5.94], [6.35, 8.73, 2.47], [8.37, 1.44, 10.18], [10.24, 3.23, 9.36], [2.22, 0.5, 3.42], [4.45, 1.19, 2.28], [6.18, 0.26, 5.88], [6.61, 6.07, 2.41], [2.19, 3.07, 3.99], [9.53, 7.47, 10.5], [11.38, 9.57, 2.07], [8.86, 5.79, 1.08], [5.81, 10.66, 8.37], [2.7, 8.78, 0.05], [3.99, 1.67, 5.2], [1.78, 7.7, 2.61], [8.26, 4.25, 3.04], [8.96, 3.21, 0.29], [11.02, 2.7, 3.88], [11.22, 0.2, 7.63], [7.65, 9.41, 10.21], [5.15, 9.2, 10.59], [10.87, 5.34, 10.74], [5.07, 1.87, 7.62], [8.61, 2.49, 5.25], [6.0, 2.58, 10.02], [6.33, 2.31, 3.43], [3.77, 11.11, 6.83], [10.11, 4.91, 5.48], [4.33, 7.2, 1.84], [11.04, 2.66, 6.78], [6.66, 4.09, 0.74], [11.04, 7.08, 1.28], [6.66, 11.17, 3.01], [6.44, 4.28, 5.35], [0.76, 5.04, 3.08], [5.87, 4.32, 7.99], [6.39, 7.48, 8.94], [0.86, 2.78, 1.67], [1.59, 0.37, 0.97], [8.78, 8.88, 1.58], [10.98, 1.49, 11.18], [6.51, 7.31, 0.17], [10.83, 7.74, 3.87], [4.49, 8.59, 7.45], [8.33, 9.23, 4.36], [10.54, 5.58, 8.07], [10.06, 9.41, 8.55], [7.02, 8.9, 6.75], [1.42, 1.13, 5.71], [5.89, 6.51, 6.55], [3.94, 11.18, 0.18], [1.72, 1.92, 8.21], [1.19, 4.35, 9.07], [8.61, 11.19, 7.26], [9.48, 7.29, 6.24], [10.19, 10.22, 11.23], [8.13, 5.24, 7.19], [1.98, 2.45, 10.77]], "Si": [[5.95, 7.86, 7.42], [4.27, 10.11, 7.99], [3.68, 9.87, 10.75], [7.59, 4.98, 1.71], [0.85, 3.49, 3.11], [10.09, 10.51, 7.36], [0.19, 8.01, 2.46], [9.94, 10.03, 1.4], [2.14, 3.05, 9.29], [6.59, 5.06, 6.76], [9.7, 2.28, 10.58], [4.76, 0.91, 6.38], [9.59, 5.78, 6.78], [5.18, 3.06, 8.72], [6.45, 8.3, 10.34], [10.05, 6.42, 0.18], [6.06, 1.1, 2.39], [5.98, 7.38, 1.73], [2.51, 1.57, 4.56], [1.0, 1.76, 0.42], [11.05, 4.64, 9.29], [0.66, 1.46, 7.09]]}}, "density": {"method": "The volume that VASP's r²SCAN+rVV10 gave after the learned potential's quench.", "known_error": "It was 4% from the measured density (root mean square) in 45 oxide glasses and dense films.", "g_per_cm3": 2.66}, "thermal_conductivity": {"method": "Calculated by the harmonic theory of Allen and Feldman, in r²SCAN+rVV10 without spin, by our plane-wave PAW DFT code. That relaxed the cell's atoms again at its volume, to 0.003 eV/Å, and found its force constants by perturbation theory, at 500 eV and Γ. They were interpolated to 4×4×4 wavevectors, with the long-ranged forces of the Born charges. A mode's diffusivity sums its couplings to the others by the heat flux, and we gave that sum's delta function a Gaussian's standard deviation of 1.4 meV, which is four spacings of the lower half of the modes. The modes have Bose–Einstein statistics, and the structure is frozen at every temperature. Anharmonicity, the long free paths of sound waves, any electrons' heat and a film's interfaces are left out.", "known_error": "It usually reads low, and it failed its check on films. For about 55 bulk oxide glasses at room temperature, it gave a median 0.8 of the measured value, and 0.65 to 1.1 for eight in ten. About a quarter of those were measured as diffusivities, which we multiplied by our own heat capacities. For 19 oxide and nitride films the median was 0.8 too, but that range was 0.5 to 1.6, and it predicted the changes between one laboratory's films no better than assuming none. In–Zn and In–Ga–Zn oxides read 0.45 to 0.75, and no oxide of Hf or Zr could be checked. Other temperatures are nearly unchecked, and the cold values can be much lower still, as Si₃N₄'s was at 100 K.", "at_300_k_w_per_m_k": 0.71, "along_x_y_and_z_at_300_k_w_per_m_k": [0.693, 0.648, 0.791], "by_temperature_w_per_m_k": {"100 K": 0.405, "150 K": 0.531, "200 K": 0.611, "250 K": 0.668, "300 K": 0.71, "400 K": 0.769, "500 K": 0.807, "600 K": 0.832}}, "dielectric_response": {"method": "Perturbation theory in r²SCAN+rVV10 by our DFT code, on a shifted 2×2×2 mesh, with the ions' part from the harmonic modes at Γ. One soft mode can dominate that part in a cell.", "known_error": "These weren't themselves checked against measurements. In 356 oxide cells both constants were a median 2% above those of a method in VASP, whose static constant erred by about 25% against measured oxides. That one was 1.6 to 1.8 times too high for five of nine films with much La or Zr, and only 0.4 to 0.6 of the four highest measured constants, those of Nb₂O₅, SrTa₂O₆, LaLuO₃ and a bismuth borate.", "electronic_dielectric_constant": 2.26, "static_dielectric_constant": 4.81, "mean_born_charges_e": {"Ge": 3.21, "Na": 1.07, "O": -1.62, "Si": 3.21}}, "run_times": ["r²SCAN+rVV10 relaxation, perturbation theory with a field and Allen–Feldman sums in our DFT code (99 atoms): 594 s on 16 vCPUs (AMD EPYC)."]}